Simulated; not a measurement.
{"material": "amorphous B₅₃Si₄₇ oxynitride with 50% N", "nominal_atomic_percent": {"B": 22.19, "N": 29.06, "O": 29.06, "Si": 19.68}, "how_its_cells_were_made": "The learned potential PET-MAD-S 1.6 cooled 6 melts of about 100 atoms (starting temperature 3800 to 4300 K) at 110 to 120 K/ps, with its pressure corrected to DFT's, to 45% of their starting temperature, and then to 300 K in a few ps. VASP, in r²SCAN+rVV10 without spin, then relaxed each glass's atoms and volume at 0 K. Springs kept the hot anions from pairing. So fast a quench leaves more disorder than a real glass has, and the composition may really crystallise or unmix.", "caution": "Some of these results are doubtful; see the notes after them.", "cell": "Number 5 of 6. One cell's values scatter about the glass's.", "atoms_in_the_cell": {"B": 23, "N": 29, "O": 29, "Si": 19}, "structure": {"method": "A learned potential's quench, last relaxed in r²SCAN+rVV10 by our DFT code.", "cubic_cell_side_angstrom": 10.587, "positions_angstrom": {"B": [[6.47, 0.22, 5.81], [10.21, 9.42, 8.82], [10.55, 1.17, 0.05], [2.62, 6.54, 10.17], [2.97, 8.2, 3.54], [7.53, 4.47, 0.57], [0.08, 9.45, 0.67], [4.58, 1.48, 6.17], [4.74, 0.46, 3.96], [0.83, 1.73, 2.86], [9.63, 4.57, 5.25], [7.29, 0.9, 3.7], [6.06, 7.5, 8.39], [1.36, 5.68, 1.38], [6.36, 9.0, 10.31], [6.32, 8.93, 1.61], [4.07, 7.05, 1.59], [0.39, 2.77, 6.14], [7.92, 5.83, 9.32], [0.96, 2.8, 8.65], [8.61, 9.04, 5.7], [4.27, 9.59, 1.71], [9.37, 2.19, 4.26]], "N": [[9.49, 9.15, 4.65], [3.86, 0.93, 5.01], [5.32, 9.48, 0.69], [2.06, 2.19, 2.7], [10.1, 1.49, 3.14], [9.68, 9.33, 1.73], [5.4, 7.23, 7.1], [8.63, 8.05, 6.8], [9.24, 6.42, 8.82], [6.14, 0.42, 4.38], [7.54, 9.99, 6.25], [4.24, 0.28, 2.56], [3.93, 6.52, 0.22], [4.81, 6.25, 2.54], [7.35, 8.54, 0.7], [0.82, 0.13, 0.75], [2.82, 8.55, 7.04], [4.09, 7.94, 4.58], [6.53, 6.35, 9.22], [4.17, 3.37, 2.23], [1.31, 6.41, 0.21], [3.59, 8.36, 2.12], [0.8, 1.75, 9.64], [9.92, 3.16, 5.23], [1.62, 8.16, 3.74], [6.42, 8.84, 8.83], [6.1, 4.65, 0.68], [0.07, 8.67, 10.01], [1.62, 4.95, 2.4]], "O": [[6.53, 6.83, 4.75], [2.52, 6.37, 8.82], [7.63, 5.56, 6.82], [9.29, 1.29, 0.55], [8.12, 4.62, 9.93], [9.5, 6.75, 0.81], [1.54, 2.35, 5.54], [1.89, 3.76, 8.93], [8.91, 9.89, 8.78], [0.23, 2.83, 7.49], [2.38, 0.62, 7.15], [3.16, 4.15, 4.47], [4.39, 4.58, 9.02], [8.39, 4.35, 1.64], [8.07, 1.84, 4.38], [5.34, 4.79, 5.8], [7.99, 6.84, 2.65], [9.0, 5.09, 4.17], [6.58, 4.52, 3.32], [4.19, 2.7, 6.63], [5.63, 0.82, 6.73], [2.91, 4.95, 6.79], [10.06, 5.47, 6.24], [7.67, 0.49, 2.45], [3.3, 1.46, 0.35], [0.47, 9.66, 7.8], [6.2, 8.64, 2.93], [1.22, 10.52, 4.82], [2.62, 10.07, 9.37]], "Si": [[0.51, 9.09, 4.45], [2.66, 3.83, 2.99], [2.24, 0.9, 5.56], [3.61, 1.74, 1.91], [4.07, 7.98, 6.28], [7.78, 9.24, 7.79], [2.06, 0.69, 10.26], [6.26, 6.05, 6.14], [8.01, 5.24, 2.96], [10.35, 6.98, 10.06], [8.64, 7.89, 1.56], [2.91, 4.87, 8.38], [3.91, 4.1, 5.87], [5.37, 4.62, 2.23], [5.46, 7.4, 3.69], [5.24, 5.52, 10.05], [9.03, 6.43, 7.09], [2.12, 9.76, 7.84], [9.22, 0.42, 1.98]]}}, "density": {"method": "The volume that VASP's r²SCAN+rVV10 gave after the learned potential's quench.", "known_error": "It was 4% from the measured density (root mean square) in 45 oxide glasses and dense films.", "g_per_cm3": 2.31}, "thermal_conductivity": {"method": "Calculated by the harmonic theory of Allen and Feldman, in r²SCAN+rVV10 without spin, by our plane-wave PAW DFT code. That relaxed the cell's atoms again at its volume, to 0.003 eV/Å, and found its force constants by perturbation theory, at 500 eV and Γ. They were interpolated to 4×4×4 wavevectors, with the long-ranged forces of the Born charges. A mode's diffusivity sums its couplings to the others by the heat flux, and we gave that sum's delta function a Gaussian's standard deviation of 2 meV, which is four spacings of the lower half of the modes. The modes have Bose–Einstein statistics, and the structure is frozen at every temperature. Anharmonicity, the long free paths of sound waves, any electrons' heat and a film's interfaces are left out.", "known_error": "It usually reads low, and it failed its check on films. For about 55 bulk oxide glasses at room temperature, it gave a median 0.8 of the measured value, and 0.65 to 1.1 for eight in ten. About a quarter of those were measured as diffusivities, which we multiplied by our own heat capacities. For 19 oxide and nitride films the median was 0.8 too, but that range was 0.5 to 1.6, and it predicted the changes between one laboratory's films no better than assuming none. In–Zn and In–Ga–Zn oxides read 0.45 to 0.75, and no oxide of Hf or Zr could be checked. Other temperatures are nearly unchecked, and the cold values can be much lower still, as Si₃N₄'s was at 100 K.", "at_300_k_w_per_m_k": 0.908, "along_x_y_and_z_at_300_k_w_per_m_k": [0.911, 0.704, 1.11], "by_temperature_w_per_m_k": {"100 K": 0.381, "150 K": 0.566, "200 K": 0.709, "250 K": 0.82, "300 K": 0.908, "400 K": 1.04, "500 K": 1.12, "600 K": 1.18}}, "dielectric_response": {"method": "Perturbation theory in r²SCAN+rVV10 by our DFT code, on a shifted 2×2×2 mesh, with the ions' part from the harmonic modes at Γ. One soft mode can dominate that part in a cell.", "known_error": "These weren't themselves checked against measurements. In 356 oxide cells both constants were a median 2% above those of a method in VASP, whose static constant erred by about 25% against measured oxides. That one was 1.6 to 1.8 times too high for five of nine films with much La or Zr, and only 0.4 to 0.6 of the four highest measured constants, those of Nb₂O₅, SrTa₂O₆, LaLuO₃ and a bismuth borate.", "electronic_dielectric_constant": 2.95, "static_dielectric_constant": 5.24, "mean_born_charges_e": {"B": 2.11, "N": -2.06, "O": -1.73, "Si": 3.23}}, "notes_on_the_results": {"caution": ["In this cell, as last relaxed in r²SCAN+rVV10 by our DFT code, boron has only two neighbours within 2 Å at 2 of 23 sites. The learned potential's fast quench often leaves such atoms, which a real glass needn't have. In r²SCAN+rVV10, cells with them typically have a harmonic mode at 1,800 to 2,100 cm⁻¹, which cells without them lack."]}, "run_times": ["r²SCAN+rVV10 relaxation, perturbation theory with a field and Allen–Feldman sums in our DFT code (100 atoms): 323 s on 16 vCPUs (AMD EPYC)."]}